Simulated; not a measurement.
{"material": "amorphous SiO₂/largely crystalline HfO₂ with an oxide layer of 50% P and 50% V, at 10.9×10¹⁴ cations/cm²", "family": "thinner and thicker dipole layers between amorphous silica and largely crystalline hafnia", "design": {"dopant": "P", "codopant": "V", "share": 50, "cations": 12}, "added_cations_1e14_per_cm2": {"P": 5.44, "V": 5.44}, "method": "Learned potentials made this structure. NEP89 quenched the two films, and PET-MAD relaxed them, and then, with every mass set to 25 u, melted the middle of the stack at 5000 K, held it at 3200 K for 4.5 ps, cooled it to 1400 K in 9 ps and then to 100 K, and relaxed it. r²SCAN at 500 eV (PAW, Γ point, dipole correction) then relaxed it for up to 12 steps, towards 0.12 eV/Å. Atoms tagged 0 stayed where the potentials put them, and those tagged 2 moved as one body. The undoped stacks' and crystalline oxides' values were calculated beforehand in the DFT code, with the same PAW files. A threshold shift is the vacuum step of a blank, which is the same stack with a layer of HfO₂, less this stack's. In trials with P alone, at eight cations a cell, no chain of bonds joined the silica to the hafnia in 3 of 16 cells. The shift of such a cell is that of two separate faces with the oxide between them, and not of a bonded gate stack. The blank's layer has as many cations as this one. What HSE06 adds to the blank is taken from a blank with eight. No cell was tested for whether bonds still join the silica to the hafnia.", "check_against_measurements": "At this dose the method failed its check. With La, Al and Y, mean shifts from the blank were 0.37 V off, where predicting no shift gives 0.29, though the three came out in the measured order. From the stack with no layer, which wasn't the check's zero, they were 0.20 V off. The measured values were interpolated or scaled from other doses, and the other elements and quantities are unchecked at this one. No measured shift was compared for P. No measured shift was compared for V.", "limits": "There is no silicon channel, gate metal or fixed charge, and the layer was put at the interface by hand. The potentials have no explicit long-range electrostatics. PET-MAD's energies favour large dipoles more than r²SCAN's do, so it probably exaggerates differences between layers. The slab's free faces can set its gap. The melt's height is fixed by an assumed volume for each oxide, which the added thickness mostly repeats.", "note": "This is one small glass. Its step scatters from glass to glass by 0.6 to 1.2 V, depending on the layer, so only the mean of many is a prediction. A state's shares are as the DFT code divides it among the atoms, and another division would give other shares.", "zero_of_the_shifts": "The blank only adds HfO₂ to HfO₂, which should shift nothing, yet its vacuum step lies 0.41 ± 0.05 V from that of the stack with no layer, for an unknown cause. So the zero of these shifts is unsure by about that much, and those from the blank were mostly more negative than the measured ones.", "r2SCAN": {"vacuum_step_hafnia_less_silica_eV": -2.509, "slab_gap_eV": 1.515, "highest_filled_state_shares": {"O": 0.92, "Si": 0.03, "Hf": 0.01, "V": 0.04, "P": 0.0}, "lowest_empty_state_shares": {"O": 0.24, "Si": 0.0, "Hf": 0.03, "V": 0.73, "P": 0.01}, "threshold_shift_V": 0.705, "largest_force_left_eV_per_angstrom": 0.114, "dopants": {"P": {"effective_coordination_number": 3.92, "oxygen_bond_angstrom": 1.535, "share_of_its_oxygens_on_Si": 0.38, "share_of_its_oxygens_on_Hf": 0.33}, "V": {"effective_coordination_number": 3.99, "oxygen_bond_angstrom": 1.731, "share_of_its_oxygens_on_Si": 0.21, "share_of_its_oxygens_on_Hf": 0.46}}, "Si_O_Si_bridges": 41, "oxygens_on_one_Si": 15, "O_O_bonds": 0}, "structure_from_the_learned_potentials": {"cell_angstrom": [10.5, 10.5, 32.0], "elements": "O O Si O O O O O O Si Si O Si Si Si O O O Si O O O Si O O O Si Si O O Si O O O Si O Si O O Si O O O O O Si O Si O Si Si O O Si Si Si O O O O O Si O O O O Si Si O O O O Hf Hf O Hf O O Hf O Hf O O Hf Hf O Hf O Hf O O O O O O Hf O O O O O Hf O Hf O O Hf Hf O O Hf O O O O O O O O O Hf O O O O Hf O O Hf Hf Hf O O Hf O Hf Hf O O O O O Hf O O O O V O O P O O O O O V O P P O O O V O P O O O O O O O O O V V O V O P O O O P O", "tags": "100001000111110101000100000111101001000111011101100111001001000100101010111212121111222121222211111122111121212122212122121122121111222222221122111111111111111111111111111111111111111111", "positions_angstrom": [[7.415, 7.013, 15.386], [2.27, 1.735, 8.419], [4.449, 5.534, 6.221], [8.019, 7.15, 5.228], [8.524, 3.012, 6.453], [9.096, 4.078, 11.372], [5.318, 6.712, 5.48], [0.569, 9.319, 8.668], [6.514, 10.289, 7.719], [2.677, 0.66, 9.656], [1.472, 8.963, 11.482], [5.038, 10.021, 12.089], [8.181, 1.101, 11.738], [1.671, 10.44, 13.872], [6.81, 8.898, 8.536], [7.283, 1.993, 12.734], [5.598, 1.404, 5.856], [8.37, 8.972, 9.113], [6.651, 0.181, 6.12], [6.735, 7.722, 7.426], [9.37, 0.597, 7.872], [2.742, 0.554, 12.894], [8.494, 4.187, 7.565], [1.124, 5.967, 8.344], [9.398, 8.479, 6.919], [2.342, 7.92, 7.197], [1.857, 1.486, 6.831], [9.526, 3.072, 10.148], [3.83, 1.233, 10.611], [0.891, 9.315, 12.97], [4.362, 4.371, 11.574], [7.057, 4.287, 8.266], [3.026, 3.453, 11.491], [2.818, 5.676, 6.127], [5.484, 4.293, 8.61], [0.659, 1.124, 14.381], [4.62, 2.615, 6.353], [8.17, 0.663, 5.684], [8.886, 5.684, 7.149], [6.267, 9.096, 11.602], [0.796, 7.715, 10.645], [6.051, 8.94, 9.924], [1.88, 10.378, 6.599], [5.237, 7.463, 11.434], [8.506, 1.815, 10.302], [1.477, 6.403, 9.908], [4.791, 5.529, 7.816], [1.439, 3.641, 11.41], [7.59, 10.155, 11.518], [1.972, 9.331, 7.832], [1.638, 6.504, 6.877], [5.037, 4.476, 10.117], [9.719, 1.171, 12.429], [6.867, 7.043, 13.839], [9.27, 1.555, 6.549], [6.573, 7.714, 5.806], [0.94, 3.074, 12.872], [0.367, 1.914, 6.272], [4.869, 4.063, 5.621], [4.793, 1.889, 13.182], [4.868, 2.918, 7.955], [9.285, 6.987, 6.267], [3.149, 9.836, 8.824], [3.108, 6.83, 9.931], [9.59, 3.572, 8.593], [6.321, 9.27, 5.334], [4.158, 0.837, 12.186], [9.541, 9.507, 8.175], [1.608, 10.376, 10.683], [3.066, 2.214, 6.034], [0.606, 2.694, 10.403], [0.346, 6.641, 5.876], [4.748, 3.088, 22.755], [8.348, 4.374, 22.64], [2.442, 3.034, 22.537], [3.087, 0.647, 25.234], [1.438, 8.832, 19.071], [8.336, 9.739, 24.756], [3.175, 6.897, 21.523], [6.585, 7.334, 26.769], [6.615, 2.372, 17.312], [4.475, 3.605, 20.818], [9.982, 5.769, 23.131], [4.74, 9.885, 22.225], [10.086, 5.895, 25.246], [3.082, 4.52, 26.719], [8.34, 3.23, 26.342], [1.789, 5.357, 20.808], [4.838, 8.482, 26.34], [3.365, 8.392, 22.81], [1.338, 7.011, 24.953], [4.835, 1.765, 24.949], [4.837, 7.013, 24.951], [3.084, 9.771, 26.702], [1.297, 5.716, 17.147], [1.371, 9.336, 22.749], [10.281, 3.266, 22.579], [3.641, 9.426, 20.381], [5.066, 7.034, 20.629], [0.006, 0.511, 23.122], [10.085, 7.333, 26.768], [3.087, 5.894, 25.246], [1.391, 7.759, 21.43], [1.231, 4.685, 22.671], [6.114, 10.15, 20.387], [10.011, 3.839, 18.683], [6.586, 5.897, 25.243], [0.976, 1.706, 21.886], [10.09, 2.08, 26.762], [3.057, 5.7, 23.093], [8.337, 8.484, 26.341], [8.72, 9.603, 19.429], [8.342, 4.489, 24.763], [1.341, 1.764, 24.944], [1.332, 9.736, 24.755], [4.878, 2.492, 18.292], [6.589, 9.776, 26.712], [0.643, 7.309, 15.074], [4.842, 9.737, 24.756], [10.091, 4.523, 26.72], [7.947, 7.883, 22.866], [3.087, 2.077, 26.769], [5.213, 1.251, 22.452], [6.469, 8.031, 18.673], [4.832, 4.487, 24.763], [4.836, 3.23, 26.344], [9.689, 8.599, 22.195], [6.587, 4.523, 26.714], [6.833, 6.079, 17.06], [10.227, 8.473, 20.216], [0.852, 5.232, 18.979], [6.656, 3.408, 22.885], [8.335, 7.014, 24.951], [10.088, 0.645, 25.236], [6.586, 2.083, 26.765], [1.337, 8.48, 26.34], [6.586, 0.648, 25.237], [3.089, 7.331, 26.772], [10.086, 9.774, 26.711], [8.338, 1.764, 24.949], [6.737, 0.281, 17.767], [2.778, 0.35, 22.958], [1.339, 3.229, 26.342], [1.337, 4.485, 24.76], [3.06, 5.973, 14.86], [2.648, 1.528, 20.035], [9.929, 5.365, 13.717], [7.049, 9.791, 19.075], [2.8, 10.472, 17.725], [4.952, 6.056, 16.498], [10.366, 2.112, 13.493], [7.122, 6.025, 23.064], [6.336, 2.025, 15.401], [3.605, 5.788, 12.05], [4.718, 4.078, 14.968], [7.22, 4.237, 16.984], [2.393, 10.139, 19.519], [8.09, 2.259, 18.813], [9.155, 2.96, 19.637], [3.798, 7.135, 11.326], [0.494, 9.849, 16.783], [10.129, 6.709, 19.404], [8.508, 3.914, 20.666], [3.681, 2.872, 19.466], [1.17, 5.165, 10.892], [4.537, 5.549, 15.067], [6.414, 9.017, 22.828], [2.928, 8.259, 11.932], [6.786, 8.44, 13.063], [5.565, 4.093, 12.526], [2.528, 8.198, 16.785], [9.383, 2.926, 14.226], [7.584, 7.402, 20.833], [7.683, 6.119, 12.775], [7.335, 4.134, 14.215], [8.672, 4.681, 13.07], [1.842, 6.79, 15.925], [5.321, 6.431, 14.06], [6.18, 2.879, 13.833], [6.651, 5.72, 19.153], [1.943, 9.673, 16.663], [2.483, 10.023, 15.221], [10.132, 1.989, 20.299], [1.054, 10.3, 20.899], [6.427, 7.011, 19.913], [2.633, 3.952, 18.786]]}, "structure_after_r2SCAN": {"cell_angstrom": [10.5, 10.5, 32.0], "elements": "O O Si O O O O O O Si Si O Si Si Si O O O Si O O O Si O O O Si Si O O Si O O O Si O Si O O Si O O O O O Si O Si O Si Si O O Si Si Si O O O O O Si O O O O Si Si O O O O Hf Hf O Hf O O Hf O Hf O O Hf Hf O Hf O Hf O O O O O O Hf O O O O O Hf O Hf O O Hf Hf O O Hf O O O O O O O O O Hf O O O O Hf O O Hf Hf Hf O O Hf O Hf Hf O O O O O Hf O O O O V O O P O O O O O V O P P O O O V O P O O O O O O O O O V V O V O P O O O P O", "tags": "100001000111110101000100000111101001000111011101100111001001000100101010111212121111222121222211111122111121212122212122121122121111222222221122111111111111111111111111111111111111111111", "positions_angstrom": [[7.394, 6.935, 15.345], [2.27, 1.735, 8.419], [4.449, 5.534, 6.221], [8.019, 7.15, 5.228], [8.524, 3.012, 6.453], [9.101, 4.056, 11.353], [5.318, 6.712, 5.48], [0.569, 9.319, 8.668], [6.514, 10.289, 7.719], [2.674, 0.655, 9.65], [1.434, 8.947, 11.462], [4.971, 9.946, 12.115], [8.141, 1.115, 11.712], [1.618, 10.447, 13.823], [6.81, 8.898, 8.536], [7.299, 2.056, 12.701], [5.598, 1.404, 5.856], [8.368, 8.98, 9.117], [6.651, 0.181, 6.12], [6.735, 7.722, 7.426], [9.37, 0.597, 7.872], [2.711, 0.577, 12.887], [8.494, 4.187, 7.565], [1.124, 5.967, 8.344], [9.398, 8.479, 6.919], [2.342, 7.92, 7.197], [1.857, 1.486, 6.831], [9.513, 3.046, 10.129], [3.839, 1.202, 10.605], [0.833, 9.328, 12.934], [4.34, 4.352, 11.556], [7.057, 4.287, 8.266], [3.014, 3.426, 11.437], [2.818, 5.676, 6.127], [5.484, 4.293, 8.61], [0.614, 1.126, 14.357], [4.62, 2.615, 6.353], [8.17, 0.663, 5.684], [8.886, 5.684, 7.149], [6.229, 9.076, 11.593], [0.752, 7.699, 10.632], [6.041, 8.922, 9.921], [1.88, 10.378, 6.599], [5.18, 7.447, 11.414], [8.471, 1.808, 10.268], [1.442, 6.391, 9.902], [4.791, 5.529, 7.816], [1.427, 3.615, 11.369], [7.519, 10.179, 11.529], [1.972, 9.331, 7.832], [1.638, 6.504, 6.877], [5.048, 4.482, 10.12], [9.693, 1.164, 12.385], [6.845, 6.982, 13.799], [9.27, 1.555, 6.549], [6.573, 7.714, 5.806], [0.934, 3.051, 12.835], [0.367, 1.914, 6.272], [4.869, 4.063, 5.621], [4.813, 1.847, 13.147], [4.868, 2.918, 7.955], [9.285, 6.987, 6.267], [3.149, 9.836, 8.824], [3.07, 6.819, 9.931], [9.59, 3.572, 8.593], [6.321, 9.27, 5.334], [4.14, 0.796, 12.177], [9.541, 9.507, 8.175], [1.605, 10.364, 10.679], [3.066, 2.214, 6.034], [0.591, 2.651, 10.38], [0.346, 6.641, 5.876], [4.622, 2.999, 22.671], [8.211, 4.294, 22.534], [2.307, 2.966, 22.466], [2.956, 0.561, 25.134], [1.33, 8.794, 18.984], [8.205, 9.653, 24.655], [3.059, 6.813, 21.42], [6.454, 7.248, 26.669], [6.508, 2.293, 17.263], [4.326, 3.566, 20.752], [9.849, 5.704, 23.037], [4.644, 9.8, 22.13], [9.955, 5.808, 25.145], [2.951, 4.434, 26.619], [8.209, 3.144, 26.242], [1.652, 5.294, 20.71], [4.707, 8.396, 26.24], [3.258, 8.312, 22.69], [1.207, 6.925, 24.853], [4.704, 1.679, 24.849], [4.706, 6.927, 24.851], [2.953, 9.685, 26.602], [1.138, 5.72, 17.034], [1.261, 9.254, 22.647], [10.143, 3.199, 22.497], [3.534, 9.449, 20.279], [4.943, 7.024, 20.536], [-0.129, 0.428, 23.04], [9.954, 7.247, 26.668], [2.956, 5.808, 25.146], [1.294, 7.698, 21.301], [1.099, 4.618, 22.57], [6.037, 10.059, 20.343], [9.913, 3.773, 18.608], [6.454, 5.811, 25.142], [0.842, 1.638, 21.827], [9.959, 1.994, 26.662], [2.909, 5.639, 23.002], [8.206, 8.398, 26.24], [8.635, 9.56, 19.33], [8.21, 4.403, 24.662], [1.21, 1.678, 24.843], [1.201, 9.65, 24.655], [4.761, 2.424, 18.249], [6.458, 9.69, 26.612], [0.629, 7.304, 14.922], [4.711, 9.651, 24.656], [9.96, 4.437, 26.62], [7.85, 7.816, 22.785], [2.955, 1.991, 26.669], [5.095, 1.168, 22.372], [6.379, 7.967, 18.594], [4.701, 4.401, 24.663], [4.705, 3.144, 26.244], [9.598, 8.515, 22.101], [6.456, 4.437, 26.614], [6.808, 6.022, 17.025], [10.122, 8.404, 20.114], [0.738, 5.179, 18.86], [6.53, 3.327, 22.805], [8.204, 6.927, 24.851], [9.957, 0.559, 25.136], [6.455, 1.997, 26.665], [1.206, 8.394, 26.24], [6.455, 0.562, 25.137], [2.958, 7.245, 26.671], [9.955, 9.688, 26.61], [8.207, 1.678, 24.849], [6.595, 0.198, 17.713], [2.663, 0.271, 22.885], [1.208, 3.143, 26.241], [1.206, 4.399, 24.66], [3.029, 5.947, 14.831], [2.507, 1.512, 19.928], [9.923, 5.344, 13.652], [6.956, 9.719, 19.008], [2.654, 10.461, 17.645], [4.922, 6.029, 16.473], [10.343, 2.106, 13.44], [7.002, 5.952, 22.963], [6.274, 1.984, 15.366], [3.568, 5.756, 12.047], [4.671, 4.053, 14.94], [7.103, 4.166, 16.98], [2.268, 10.124, 19.431], [8.012, 2.153, 18.723], [9.056, 2.879, 19.545], [3.748, 7.109, 11.329], [0.378, 9.753, 16.677], [9.999, 6.646, 19.3], [8.384, 3.824, 20.565], [3.548, 2.851, 19.378], [1.145, 5.14, 10.871], [4.508, 5.527, 15.042], [6.306, 8.929, 22.779], [2.865, 8.214, 11.953], [6.794, 8.375, 13.01], [5.533, 4.092, 12.53], [2.448, 8.165, 16.722], [9.369, 2.925, 14.183], [7.463, 7.367, 20.763], [7.64, 6.036, 12.748], [7.315, 4.113, 14.244], [8.664, 4.624, 13.05], [1.777, 6.769, 15.834], [5.284, 6.415, 14.036], [6.15, 2.886, 13.814], [6.534, 5.654, 19.122], [1.833, 9.625, 16.585], [2.408, 9.997, 15.172], [10.034, 1.92, 20.219], [0.941, 10.244, 20.827], [6.313, 6.962, 19.841], [2.54, 3.956, 18.668]]}, "run_times": ["melt and quench of 2 cells with the learned potential PET-MAD, 64 runs (186 atoms): 2,482 to 6,458 s each on 4 vCPUs (AMD EPYC, Intel Xeon).", "r²SCAN relaxation, 127 runs (186 atoms): 178 to 1,046 s each on 16 vCPUs (AMD EPYC, Intel Xeon).", "HSE06 single point, 4 runs (186 atoms): 775 to 1,343 s each on 16 vCPUs (AMD EPYC, Intel Xeon)."]}